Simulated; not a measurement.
{"formula": "LaCo2SnSb", "space_group": "P4/nmm", "property": "magnetocrystalline anisotropy and orbital moments", "method": {"name": "r²SCAN with spin–orbit coupling, in the projected form, by second variation, summed by tetrahedra", "program": "dft", "known_error": "On 20 ferromagnetic metals in our tests, given their measured structures and orders, it had the measured easy direction for 16 and the anisotropy constant within a factor of two for 10, but another order can reverse its sign. r²SCAN has no unique form for spins that can tilt. On 60 random magnets with small cells, in the DFT code but with smearing, older PAW data and coarser k-meshes, the spin–orbit part in its multicollinear form, which we trust less, differed from the projected form's by a median of 21%, and had the other sign for 6. In the projected form, second variation came within 10% of self-consistent runs for 56 of the 58 of those that had both."}, "notes": ["These values belong to the calculated collinear order, which may well not be the real one, and another order would have others.", "The anisotropy is for 0 K, and includes the dipolar energy. We haven't tested the orbital moments against measurements.", "The remaining notes are on the crystal's structure and ground state.", "r²SCAN puts the magnetic metals Cr, Fe and Co too low in energy beside many of their compounds, so one that has been made can seem unstable, most of all where that element is among its competing phases. r²SCAN puts grey tin, the reference for Sn, about 0.1 eV per atom too far below white tin, the metal (against the real difference in Mehl et al., arXiv:2010.07168). So a metal's formation energy can be about 0.1 eV too high for each Sn atom, as our fit to measured intermetallics also finds, with a wide scatter. That changes its energy above the hull only where elemental Sn is a competing phase.", "r²SCAN can give a metal moments that are too large, or that the real one lacks, and can choose the wrong order."], "caution": "Some of these results are doubtful; see the notes after them.", "values": {"anisotropy_constant_MJ_per_m3": -0.13, "anisotropy_energy_meV_per_magnetic_atom": -0.08, "easy_plane_at_right_angles_to": "c", "direction_is_clear_of_the_k_point_error": true, "orbital_moments_μB": {"spins along c": {"La": 0.0, "Co1": 0.076, "Co2": 0.04}, "spins along a": {"La": -0.008, "Co1": 0.073, "Co2": 0.043}}}, "structure": {"origin_choice": 2, "cell": {"a": 4.43, "c": 10.188}, "sites": [["La", "2c", 0.25, 0.25, 0.2406], ["Co", "2a", 0.75, 0.25, 0], ["Co", "2c", 0.25, 0.25, 0.6285], ["Sn", "2b", 0.75, 0.25, 0.5], ["Sb", "2c", 0.25, 0.25, 0.8728]], "relaxed_in": "r²SCAN", "starting_structure": "a calculated one from the Open Quantum Materials Database"}, "ground_state": {"method": "r²SCAN", "program": "dft", "energy_above_hull_meV_per_atom": 197, "magnetic_order": "antiferromagnetic", "kind_of_order_is_decided_in_this_method": false}, "notes_on_the_results": {"notes": ["In the calculated order, spins are parallel out to 9.91 Å, and opposed in all of the Co1–Co1 pairs at 10.19 Å and in all at 10.66 Å. That leaves out the Co atoms with smaller moments. An element's sites are numbered as they come in the structure. The real crystal's pattern can be another.", "Spin–orbit coupling is added to the collinear state by second variation. In r²SCAN the spin moments within atomic spheres are Co1 ±1.18, Co2 ±0.38 μB. The magnetic atoms are taken to be those of Co1.", "The spins lie in the plane at right angles to c. Along c they cost 0.080 meV per magnetic atom more, so K = −0.128 MJ/m³, to within about 0.010 from the k-points and how they are summed.", "In meV per magnetic atom, the energy along a less that along c is made of −0.063 from spin–orbit coupling in second variation with smearing, −0.003 from removing the smearing and −0.013 from the dipolar fields between the atoms (without a sample's shape). Half the change in each element's spin–orbit energy is La −0.018, Co −0.241, Sn +0.055, Sb +0.146. That splits what two elements cause together equally between them, and would add up to the first part if second order were exact.", "Orbital moments are means over a site's atoms, projected on orthogonalised (Löwdin) atomic orbitals, in second variation, and positive where parallel to the atom's spin.", "The elements' parts nearly cancel, so second variation may be far off a self-consistent result.", "The dipolar part is summed over the spin density of the run without spin–orbit coupling. It leaves out each atom's field on itself, taking an atom to be all the points that lie nearest to it.", "In its projected form, r²SCAN sees the spin density only along the direction that is being tested, so a tilt of the spins away from that direction has no exchange field.", "The finest k-mesh has 784 points. The directions' energies are summed on it by tetrahedra, which have no smearing but converge more slowly with the k-mesh. The density, the spin and orbital moments and the elements' shares have a Gaussian smearing of 0.1 eV. The PAW data and the cutoff, of 561 eV, are the defaults of the DFT code.", "The remaining notes are on the crystal's structure and ground state.", "The magnetic order is undecided, since the lowest states are too close to rank with confidence."]}, "run_times": {"this_property": ["r²SCAN single point (20 atoms, 98 k-points, spin-polarised): 26 s on 8 vCPUs (Intel Xeon).", "NumPy and SciPy, dipolar sum over the spin density: 8 s on 8 vCPUs (Intel Xeon).", "r²SCAN single point with force-theorem magnetic anisotropy, continued from the converged state, 2 runs (20 atoms, 98 k-points, spin-polarised): 97 s and 5.1 min (784-point k-mesh for the non-self-consistent bands) on 8 vCPUs (Intel Xeon).", "Together these used 58 vCPU-minutes."]}}